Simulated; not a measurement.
{"formula": "Cs3YU2Se6", "space_group": "C2/m", "property": "orbital make-up of the electronic states", "method": {"name": "r²SCAN+rVV10, with Löwdin's projections of the states", "program": "our DFT code", "known_error": "In our tests on 61 crystals, our DFT code and VASP agreed within 0.05 eV on a centre and 1 point on a share nine times in ten, but another choice of orbitals often changes a share by 10 to 60% of itself, and typically moves a centre by 0.1 eV, or by 0.3 for an early metal's d and 0.7 for a metal's p."}, "notes": ["Our DFT code projects the states on free atoms' orbitals, made orthogonal by Löwdin's method, and our own script averages over energy, so counts and shares are approximate.", "A shell's centre is the mean energy of the middle 80% of its filled states, over all its element's atoms, and its marks are the means around their 10% and 90% points. Its count includes its share of the bonds, so a formally empty shell has one too.", "Energies are from the valence-band top, and states are counted down to −12 eV, or −17 for Cs 5p, Y 4d, U 6d and Se 4p. A shell may have gaps between its marks, so its centre is a mean and needn't be a level. Weight in a distant band can pull a mark far out, and the centre too.", "In reality the 5f states of U are much changed by spin–orbit coupling and by correlation, which are left out, so their figures are only a rough guide.", "The shares of the highest filled and the lowest empty state are means over any states that are degenerate with them. Those within 0.3 eV can differ, since a flatter band nearby can outweigh that state.", "The rest of the states lies in shells that aren't named, such as most elements' outer s, or in no orbital, as between the atoms. Most metals' empty p shells aren't projected on, so their neighbours' counts and shares take in part of that weight.", "The empty d shell of Cs isn't projected on, so the other atoms' shares take in part of that weight.", "The d shells of Y and U are wide enough to take in part of the neighbours' states, so their weight in the filled states can be too high.", "These states are calculated without spin–orbit coupling, which would split Cs 5p and Se 4p.", "The remaining notes are on the crystal's structure and ground state.", "A partly filled 5f shell has several states in r²SCAN, and a calculation can end in one that is up to 0.1 eV per atom above the lowest, with another gap and another ranking of the magnetic orders.", "The ground state's moments on uranium are the spins alone, without the orbital moments that spin–orbit coupling brings. The real moments on uranium, and their order, may be quite different, or they may vanish.", "r²SCAN puts the filled 5f levels of uranium too high and the empty ones too low, so the real gap may be much wider than r²SCAN's.", "The ground state's band edges weren't searched for again with spin–orbit coupling, so its gap with that may be too wide. The ground state's two gaps alone don't show whether spin–orbit coupling has inverted the bands.", "With spin–orbit coupling a gap in r²SCAN+rVV10 is usually too narrow, unless the bands are inverted, so it needn't be nearer the real one than the gap without.", "r²SCAN+rVV10 can choose the wrong magnetic order, or give one to a crystal that really has none."], "structure": {"cell": {"a": 7.436, "b": 12.88, "c": 8.711, "beta": 106.54}, "sites": [["Cs", "2a", 0, 0, 0], ["Cs", "4g", 0, 0.3323, 0], ["Y", "2d", 0, 0.5, 0.5], ["U", "4h", 0, 0.1665, 0.5], ["Se", "4i", 0.2367, 0, 0.6905], ["Se", "8j", 0.2268, 0.3365, 0.6899]], "relaxed_in": "r²SCAN+rVV10", "starting_structure": "a calculated one from the Alexandria database"}, "values": {"filled_shells": {"Cs 5p": {"electrons_per_atom": 6.0, "centre_eV": -10.09, "lower_mark_eV": -10.5, "upper_mark_eV": -9.9}, "Y 4d": {"electrons_per_atom": 1.7, "centre_eV": null, "lower_mark_eV": null, "upper_mark_eV": -2.2}, "U 6d": {"electrons_per_atom": 2.0, "centre_eV": null, "lower_mark_eV": null, "upper_mark_eV": -2.7}, "U 5f": {"electrons_per_atom": 3.2, "centre_eV": -0.25, "lower_mark_eV": -2.1, "upper_mark_eV": 0.0}, "Se 4p": {"electrons_per_atom": 4.8, "centre_eV": -3.31, "lower_mark_eV": -4.4, "upper_mark_eV": -2.5}}, "shares_within_0.3_eV_of_the_valence_band_top_percent": {"U 5f": 91, "Se 4p": 3, "U 6d": 2, "Y 4d": 2, "the rest": 2}, "shares_within_0.3_eV_of_the_conduction_band_bottom_percent": {"U 6d": 41, "Y 4d": 20, "Se 4p": 7, "U 5f": 4, "the rest": 28}, "shares_of_the_highest_filled_state_percent": {"U 5f": 89, "Se 4p": 6, "Y 4d": 2, "U 6d": 1, "the rest": 2}, "shares_of_the_lowest_empty_state_percent": {"U 6d": 44, "Y 4d": 20, "Se 4p": 5, "U 5f": 1, "the rest": 30}}, "ground_state": {"method": "r²SCAN+rVV10", "program": "our DFT code", "energy_above_hull_meV_per_atom": 4, "magnetic_order": "antiferromagnetic"}, "notes_on_the_results": {"notes": ["Part of Y 4d lies far down, among the s bands, which pull its lower mark down to −11.5 eV, and can pull its centre too, which comes out at −4.11 eV, so neither is given as a value.", "Part of U 6d lies far down, among the s bands, which pull its lower mark down to −13.4 eV, and can pull its centre too, which comes out at −4.77 eV, so neither is given as a value.", "The highest energy at which Cs 5p holds most of the states is −9.77 eV, and the next band begins 4.80 eV above that."]}, "run_times": {"this_property": ["Our DFT code, r²SCAN+rVV10 single point with density of states (24 atoms, 48 k-points, 280-point k-mesh for the density of states, spin-polarised): 45 min on 16 vCPUs (Intel Xeon)."]}}